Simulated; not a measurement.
{"series": "Loss of F from SnFZ3 as a radical, in the gas", "what_changes": "the ligand Z, which stays", "about": "These values are gathered from the members' own records, and the series may have further members that aren't given here. A pair of members is compared in the methods that have both. The methods disagree on it if two put it in opposite orders, each by more than any stated margin, and it's otherwise too close to tell if one is within that margin. Signs are counted likewise. A percentage is null where the mean size is within the margin. Agreement between methods doesn't show that they're right.", "quantities": [{"quantity": "the reaction's enthalpy at 298 K, in kJ/mol", "methods_and_checks": ["Single points, in Gaussian bases, on PBE0-D3(BJ) structures, with shared vibrational and spin–orbit terms. CCSD(T) is in a triple-zeta basis, with MP2's correction to quadruple zeta. A member may never have been made. The check that follows covers only the members that are marked as within it. On 36 measured main-group bond enthalpies (nearly all to H, halogens or alkyls, and none of them to Ga or In), ωB97M-V is off by a mean of 10 kJ/mol (3.1%), and passes the marks that were set beforehand."], "members": [{"member": "SnH3F (Z = H)", "note": "It's within the check.", "ωB97M-V": 489.4, "PBE0-D3(BJ)": 476.5, "r²SCAN-D4": 485.3, "ωB97M(2)": 490.8, "CCSD(T)": 487.9}, {"member": "SnMe3F (Z = Me)", "note": "It's within the check.", "ωB97M-V": 519.2, "PBE0-D3(BJ)": 504.8, "r²SCAN-D4": 514.1, "ωB97M(2)": 520.2, "CCSD(T)": 518.3}, {"member": "SnF4 (Z = F)", "note": "It's within the check.", "ωB97M-V": 442.3, "PBE0-D3(BJ)": 429.2, "r²SCAN-D4": 437.6, "ωB97M(2)": 446.4, "CCSD(T)": 450.0}, {"member": "SnFCl3 (Z = Cl)", "note": "It's within the check.", "ωB97M-V": 450.3, "PBE0-D3(BJ)": 433.2, "r²SCAN-D4": 443.1, "ωB97M(2)": 455.6, "CCSD(T)": 452.5}, {"member": "SnF(OH)3 (Z = OH, hydroxo)", "note": "It's within the check.", "ωB97M-V": 469.1, "PBE0-D3(BJ)": 454.1, "r²SCAN-D4": 459.9, "ωB97M(2)": 472.5, "CCSD(T)": 474.4}], "agreement": {"margin": 4.0, "all methods": {"on_each_member's_sign": {"agree": 5, "disagree": 0}, "on_each_pair's_order": {"agree": 9, "disagree": 0, "too_close_to_tell": 1}}, "PBE0-D3(BJ) against ωB97M-V": {"on_each_member's_sign": {"agree": 5, "disagree": 0}, "on_each_pair's_order": {"agree": 9, "disagree": 0, "too_close_to_tell": 1}, "mean_difference": -14.5, "mean_absolute_difference_as_percent_of_the_mean_size": 3.1, "mean_absolute_difference_in_changes_between_members_as_percent_of_their_mean_size": 5.3}, "r²SCAN-D4 against ωB97M-V": {"on_each_member's_sign": {"agree": 5, "disagree": 0}, "on_each_pair's_order": {"agree": 10, "disagree": 0}, "mean_difference": -6.06, "mean_absolute_difference_as_percent_of_the_mean_size": 1.3, "mean_absolute_difference_in_changes_between_members_as_percent_of_their_mean_size": 6.6}, "ωB97M(2) against ωB97M-V": {"on_each_member's_sign": {"agree": 5, "disagree": 0}, "on_each_pair's_order": {"agree": 10, "disagree": 0}, "mean_difference": 3.04, "mean_absolute_difference_as_percent_of_the_mean_size": 0.6, "mean_absolute_difference_in_changes_between_members_as_percent_of_their_mean_size": 5.9}, "CCSD(T) against ωB97M-V": {"on_each_member's_sign": {"agree": 5, "disagree": 0}, "on_each_pair's_order": {"agree": 9, "disagree": 0, "too_close_to_tell": 1}, "mean_difference": 2.56, "mean_absolute_difference_as_percent_of_the_mean_size": 0.7, "mean_absolute_difference_in_changes_between_members_as_percent_of_their_mean_size": 12.8}}}, {"quantity": "the length of the bond that breaks, in Å", "methods_and_checks": ["Relaxed in PBE0-D3(BJ), in the DFT code. On 33 measured gas-phase bond lengths, PBE0-D3(BJ) is off by a mean of 0.009 Å (0.5%), and passes the marks that were set beforehand."], "members": [{"member": "SnH3F (Z = H)", "PBE0-D3(BJ)": 1.928}, {"member": "SnMe3F (Z = Me)", "PBE0-D3(BJ)": 1.945}, {"member": "SnF4 (Z = F)", "PBE0-D3(BJ)": 1.879}, {"member": "SnFCl3 (Z = Cl)", "PBE0-D3(BJ)": 1.894}, {"member": "SnF(OH)3 (Z = OH, hydroxo)", "PBE0-D3(BJ)": 1.911}]}]}